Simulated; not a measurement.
{"formula": "MgCd2O3", "space_group": "Cmc2_1", "property": "lattice thermal conductivity", "of": {"temperature_K": 300}, "method": {"name": "the phonons' Boltzmann equation with three-phonon, four-phonon and isotope scattering, and wave-like tunnelling between branches, on forces from r²SCAN", "program": "The DFT code, phono3py 4.13 and FourPhonon 1.3, with our own scripts for the force constants", "known_error": "In our test of r²SCAN near 300 K on 44 crystals that are bonded in three dimensions, it lay typically 13% above single crystals' measured values and 50% above polycrystals', and one in ten was off by a factor of 2."}, "notes": ["Mg and Cd are ordered here on sites with like surroundings, over which a real sample may mix them at random. The conductivity is the ordered model's. Scattering by disorder is left out, so the disordered alloy's may be several times lower, above all where it mixes unlike masses.", "The conductivity is a mean over directions, for the perfect lattice as it is at 0 K, whether or not that survives to this temperature.", "The force constants were fitted to the forces in 118 randomly displaced supercells, with Born charges found by perturbation theory with r²SCAN.", "The strongest bonds set the cubic forces' share, which says little of a loosely held atom.", "The carriers' medians are weighted by the heat that each mode carries, and that of the free path needn't be the product of the other two. These medians follow whichever modes still carry the heat, so more scattering can raise them.", "Branches are counted from the lowest at each wavevector.", "The phonons' mesh has 810 wavevectors, and a listed mode's share of the heat is that of all its equivalent wavevectors together. The modes nearest Γ also stand for the longer waves that the mesh misses, so their shares, and those of the lowest frequencies, depend on the mesh.", "Tunnelling between branches is in the conductivity, and is left out of the shares of the heat and of the medians.", "The grains' walls are taken to scatter every phonon. The values by axis within one grain have the bulk crystal's tunnelling.", "Wavevectors q are in the reciprocal axes of the conventional cell.", "The remaining notes are on the crystal's structure and ground state.", "The gap of an oxide of Zn, Cd, In or tetravalent Sn in r²SCAN is often half the real one."], "values": {"conductivity_W_per_m_K": 8.8, "conductivity_by_axis_W_per_m_K": {"a": 6.8, "b": 8.4, "c": 11}, "isotopically_pure_conductivity_W_per_m_K": 9.1, "conductivity_in_100_nm_grains_W_per_m_K": 4.9, "conductivity_by_axis_within_one_100_nm_grain_W_per_m_K": {"a": 3.6, "b": 4.4, "c": 6.6}, "frequency_below_which_heat_is_carried_in_100_nm_grains_cm-1": {"50%": 60, "90%": 132}, "percent_of_heat_by_the_lowest_three_branches_in_100_nm_grains": 60, "lattice_thermal_diffusivity_mm2_per_s": 3.8, "isochoric_heat_capacity_MJ_per_m3_K": 2.3, "heat_carriers": {"median_free_path_nm": 73, "median_speed_km_per_s": 2.1, "median_lifetime_ps": 30, "percent_of_heat_capacity_that_carries_half_the_heat": 0.87}, "frequency_below_which_heat_is_carried_cm-1": {"50%": 45, "90%": 99}, "percent_of_heat_by_frequency_cm-1": {"0 to 20": 15, "20 to 40": 27, "40 to 60": 26, "60 to 80": 15, "80 to 100": 7, "100 to 120": 3, "120 to 140": 2, "over 140": 5}, "percent_of_heat_by_branch": {"1": 22, "2": 25, "3": 29, "4": 4, "5": 3, "6": 4, "7 to 36": 13}, "modes_that_carry_the_most_heat": [{"branch": 3, "at": "q = (0, 0, 1/9)", "equivalent_wavevectors": 2, "frequency_cm-1": 35, "speed_km_per_s": 4.9, "lifetime_ps": 110, "percent_of_heat": 3.6}, {"branch": 3, "at": "q = (0, 1/9, 0)", "equivalent_wavevectors": 2, "frequency_cm-1": 32, "speed_km_per_s": 5.0, "lifetime_ps": 110, "percent_of_heat": 3.2}, {"branch": 3, "at": "q = (1/5, 1/9, 1/9)", "equivalent_wavevectors": 8, "frequency_cm-1": 55, "speed_km_per_s": 4.6, "lifetime_ps": 38, "percent_of_heat": 3.1}, {"branch": 3, "at": "q = (0, 1/9, 1/9)", "equivalent_wavevectors": 4, "frequency_cm-1": 44, "speed_km_per_s": 4.7, "lifetime_ps": 55, "percent_of_heat": 2.7}, {"branch": 3, "at": "q = (1/5, 0, 1/9)", "equivalent_wavevectors": 4, "frequency_cm-1": 45, "speed_km_per_s": 4.8, "lifetime_ps": 52, "percent_of_heat": 2.6}, {"branch": 3, "at": "q = (1/5, 0, 0)", "equivalent_wavevectors": 2, "frequency_cm-1": 33, "speed_km_per_s": 5.1, "lifetime_ps": 82, "percent_of_heat": 2.6}, {"branch": 3, "at": "q = (1/5, 1/9, 0)", "equivalent_wavevectors": 4, "frequency_cm-1": 45, "speed_km_per_s": 4.8, "lifetime_ps": 46, "percent_of_heat": 2.3}, {"branch": 2, "at": "q = (0, 1/9, 0)", "equivalent_wavevectors": 2, "frequency_cm-1": 15, "speed_km_per_s": 2.4, "lifetime_ps": 330, "percent_of_heat": 2.3}], "heat_capacity_weighted_anharmonic_linewidth_percent_of_frequency": 1.3, "cubic_forces_at_classical_thermal_displacements_percent_of_harmonic": 23, "four_phonon_percent_of_heat_carrying_phonons_scattering": 10, "tunnelling_percent_of_conductivity": 2}, "structure": {"cell": {"a": 10.557, "b": 6.084, "c": 5.445}, "sites": [["Mg", "4a", 0, 0.1609, 0], ["Cd", "8b", 0.1628, 0.3277, 0.4904], ["O", "4a", 0, 0.1365, 0.3602], ["O", "8b", 0.1534, 0.3209, 0.9004]], "relaxed_in": "r²SCAN", "starting_structure": "a calculated one from the Alexandria database"}, "ground_state": {"method": "r²SCAN", "program": "dft", "energy_above_hull_meV_per_atom": 85, "magnetic_order": "none"}, "notes_on_the_results": {"notes": ["The conductivity would be 12% higher without four-phonon scattering, and 2% lower in the relaxation-time approximation.", "Our own correction for the longest sound waves, which phono3py's mesh samples poorly, gives 14% of the conductivity.", "Tunnelling isn't calculated again for the mean values without four-phonon scattering, with one isotope of each element and in grains, but is held at 0.15 W/(m K).", "By the fitted force constants, the lowest optical mode at Γ is 72 cm⁻¹, moving the atoms mostly along a, with 88% of its kinetic energy on Cd; and the lowest mode of the waves that double the cell, at q = (0, 0, 1/2), is 44 cm⁻¹, with 89% of its kinetic energy on Cd and 11% on O.", "A separate calculation of its harmonic spectrum, by frozen waves, found no imaginary mode at its own wavevectors."]}, "run_times": {"this_property": ["Drawing of randomly displaced supercells: 1 s on 4 vCPUs (Intel Xeon).", "r²SCAN single point, 84 runs: from 9 s (60 atoms, 6 k-points) to 24 s (60 atoms, 16 k-points) on 16 vCPUs (AMD EPYC), summing to 21 min.", "r²SCAN single point, 38 runs: from 14 s (36 atoms, 9 k-points) to 34 s (48 atoms, 2×2×2 k-mesh) on 4 vCPUs (AMD EPYC), summing to 14 min.", "r²SCAN DFPT permittivity and Born charges with their ground state (12 atoms, 120 k-points, further k-points of its own for the field's response): 62 s on 16 vCPUs (AMD EPYC).", "phono3py and FourPhonon, phonon Boltzmann transport with three-phonon scattering and randomly sampled four-phonon processes, after a fit of force constants to given forces (12 atoms, 810 three-phonon q-points): 3.8 min on 16 vCPUs (Intel Xeon).", "Together these used 7.9 vCPU-hours."]}}